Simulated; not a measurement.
{"formula": "Sr2Mn(BO3)2", "space_group": "C2/m", "property": "electronic permittivity and Born charges", "method": {"name": "HSE06 perturbation theory, with the ions held, on the structure from r²SCAN+U (U = 1.7 eV on Mn), in its magnetic order and averaged over that order's domains", "program": "dft", "known_error": "In our tests of HSE06 on 15 magnetic insulators, beside four in which it gave no value or didn't finish, the electronic permittivity was typically 6% from the measured one, and no crystal's mean error was much over 10%, except in two compounds of Eu, whose values were 20 and 51% too high."}, "notes": ["The indices and the reflectance, at normal incidence, hold well below the gap and above the vibrations, and the polarisability is by Clausius and Mossotti's relation. A single permittivity is a mean over directions, and the single index and the reflectance follow from the mean electronic permittivity. The principal indices are listed lowest first, and the birefringence is their spread.", "Tensors have x along a and y in the plane of a and b, and a Born tensor is that of the atom at its site's listed position, with a row for each direction of the field. An element's sites are numbered in the structure's order.", "The structure's stability wasn't tested in HSE06.", "The remaining notes are on the crystal's structure and ground state.", "In our tests on oxides of divalent Mn or Ni, the gap in r²SCAN with a U was mostly too narrow, by up to 1.8 eV.", "r²SCAN+U can choose the wrong magnetic order, or give one to a crystal that really has none."], "structure": {"cell": {"a": 9.175, "b": 5.186, "c": 6.234, "beta": 118.79}, "sites": [["Sr", "4i", 0.2074, 0, 0.6875], ["Mn", "2a", 0, 0, 0], ["B", "4i", 0.4449, 0, 0.2434], ["O", "4i", 0.2765, 0, 0.1573], ["O", "8j", 0.0322, 0.2708, 0.283]], "relaxed_in": "r²SCAN+U (U = 1.7 eV on Mn)", "starting_structure": "a calculated one from the Open Quantum Materials Database"}, "values": {"electronic_permittivity": 3.1, "refractive_index": 1.76, "principal_refractive_indices": [1.71, 1.783, 1.79], "birefringence": 0.08, "reflectance_below_the_gap": 0.076, "electronic_polarisability_Å3_per_formula_unit": 12.8, "electronic_permittivity_tensor": [[3.19, 0, 0.06], [0, 3.18, 0], [0.06, 0, 2.94]], "born_charges_e": [{"site": "Sr", "mean": 2.53, "tensor": [[2.58, 0, 0.01], [0, 2.56, 0], [-0.02, 0, 2.45]]}, {"site": "Mn", "mean": 2.42, "tensor": [[2.56, 0, -0.09], [0, 2.33, 0], [0.03, 0, 2.37]]}, {"site": "B", "mean": 2.05, "tensor": [[2.54, 0, 0.69], [0, 2.76, 0], [0.61, 0, 0.84]]}, {"site": "O1", "mean": -1.89, "tensor": [[-2.58, 0, -0.57], [0, -1.6, 0], [-0.49, 0, -1.49]]}, {"site": "O2", "mean": -1.95, "tensor": [[-1.91, 0.36, -0.04], [0.35, -2.44, 0.01], [-0.06, 0.06, -1.49]]}]}, "ground_state": {"method": "r²SCAN+U", "program": "dft", "energy_above_hull_meV_per_atom": 0, "magnetic_order": "antiferromagnetic"}, "run_times": {"this_property": ["HSE06 single point (22 atoms, 12 k-points, spin-polarised): 15 s on 16 vCPUs (AMD EPYC).", "HSE06 DFPT permittivity and Born charges with their ground state (22 atoms, 12 k-points, spin-polarised): 9.1 min on 16 vCPUs (AMD EPYC).", "Together these used 2.5 vCPU-hours."]}}